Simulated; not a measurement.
{"formula": "Ca3ZnO4", "space_group": "P4/mmm", "property": "band gap", "method": {"name": "HSE06, without phonons or spin–orbit coupling, but for the values that name the coupling", "program": "dft", "known_error": "In our tests on 31 oxides and halides of Zn, Cd, Ga, In, Ge, Sn or Sb, HSE06's gap was nearly always narrower than the measured one, by 0.55 eV on average."}, "notes": ["HSE06's band edges were sought on its k-mesh, at points where the ground state's bands lie at or near their edges, and where its own levels pointed to a narrower gap. So a place that symmetry doesn't fix is usually taken from those bands, and is only rough.", "Coordinates of k are in the reciprocal axes of the conventional cell."], "values": {"band_gap_eV": 3.97, "gap_type": "indirect", "valence_top_at": "near k = (0.22, 0.21, 0.5)", "conduction_bottom_at": "Γ", "least_direct_gap_eV": 4.28, "least_direct_gap_at": "Γ", "band_gap_with_spin_orbit_eV": 3.97}, "structure": {"cell": {"a": 3.335, "c": 9.232}, "sites": [["Ca", "1a", 0, 0, 0], ["Ca", "2h", 0.5, 0.5, 0.263], ["Zn", "1b", 0, 0, 0.5], ["O", "1c", 0.5, 0.5, 0], ["O", "1d", 0.5, 0.5, 0.5], ["O", "2g", 0, 0, 0.2666]], "relaxed_in": "r²SCAN", "starting_structure": "a calculated one from the Alexandria database"}, "ground_state": {"method": "r²SCAN", "program": "dft", "energy_above_hull_meV_per_atom": 84, "band_gap_eV": 3.0, "magnetic_order": "none"}, "notes_on_the_results": {"notes": ["Spin–orbit coupling doesn't change the gap in r²SCAN on this structure, and so is taken not to change HSE06's."]}, "run_times": {"this_property": ["HSE06 single point with band energies (8 atoms, 50 k-points, bands at 6 k-points): 9 s on 16 vCPUs (AMD EPYC).", "r²SCAN+SOC single point with band energies (8 atoms, 100 k-points, with a search for the band edges over many further k-points): 8 s on 16 vCPUs (AMD EPYC).", "Together these used 4.5 vCPU-minutes.", "Of these, the runs added for a study of the band edges with spin–orbit coupling (methods run: r²SCAN+SOC) used 2.1 vCPU-minutes.", "A calculation may also rest on runs that weren't added for it."]}}